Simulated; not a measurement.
{"formula": "BaSrSn4", "space_group": "P2/m", "property": "Mössbauer parameters", "of": {"nucleus": "119Sn"}, "method": {"name": "r²SCAN", "program": "dft", "known_error": "These runs use's own PAW data, which differ from the ground state's."}, "notes": ["The parameters are for atoms at rest. Velocities are for the γ ray of 23.87 keV. The splitting has the sign of eQVzz, for the excited level's tabulated quadrupole moment Q of −132 mb (Stone, IAEA, INDC(NDS)-0833, 2021). A site's number counts its element's sites in the structure's order.", "The isomer shift is against CaSnO₃ or SnO₂, from the density at the nucleus by a straight line that is fitted to the measured shifts of 27 sites. How well it ranks similar crystals hasn't been tested.", "Spin–orbit coupling is left out, which can move the gradients at and beside Sn. In our tests it moved some heavy elements' by next to nothing, and Bi's in Bi₂Se₃ by over half."], "structure": {"cell": {"a": 5.547, "b": 4.646, "c": 8.037, "beta": 90.16}, "sites": [["Ba", "1a", 0, 0, 0], ["Sr", "1f", 0, 0.5, 0.5], ["Sn", "2m", 0.3804, 0, 0.6608], ["Sn", "2n", 0.4039, 0.5, 0.172]], "relaxed_in": "r²SCAN", "starting_structure": "a guess, made by putting other elements into another crystal's structure, and relaxing or resizing it with learned potentials"}, "values": {"sites": {"Sn1": {"isomer_shift_mm_per_s": 2.14, "quadrupole_splitting_mm_per_s": 0.66, "Vzz_1e21_V_per_m2": -7.99, "asymmetry": 0.09, "Vzz_axis": "along a"}, "Sn2": {"isomer_shift_mm_per_s": 2.15, "quadrupole_splitting_mm_per_s": 0.76, "Vzz_1e21_V_per_m2": -9.12, "asymmetry": 0.14, "Vzz_axis": "along a"}}, "mean_isomer_shift_mm_per_s": 2.15}, "ground_state": {"method": "r²SCAN", "program": "dft", "energy_above_hull_meV_per_atom": 6, "magnetic_order": "none"}, "notes_on_the_results": {"notes": ["By Löwdin's projections in the DFT code, Sn1's valence shell holds 1.39 s and 2.79 p electrons, of which the p orbital along the axis of Vzz holds 1.02 electrons, and the two across it 0.88 each on average; Sn2's valence shell holds 1.40 s and 2.75 p electrons, of which the p orbital along the axis of Vzz holds 1.02 electrons, and the two across it 0.86 each on average. These counts move charge from anions to cations, so they compare only between sites with like neighbours, and to about 0.03 electron. In our tests an imbalance of under 0.2 electron followed the gradient poorly. In a few test crystals an s electron was worth about +3.6 mm/s of shift, and a p electron −0.4."]}, "run_times": {"this_property": ["r²SCAN single point with electric field gradients (6 atoms, 1,800 k-points): 74 s on 4 vCPUs (Intel Xeon).", "r²SCAN single point with electric field gradients on a coarser k-mesh as a check (6 atoms, 864 k-points): 20 s on 4 vCPUs (AMD EPYC).", "r²SCAN single point (6 atoms, 180 k-points): 15 s on 4 vCPUs (AMD EPYC).", "Together these used 7.3 vCPU-minutes."]}}